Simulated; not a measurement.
{"material": "Pm-3m YPd₃(110) on P6₃/mmc TiSe(10-10)", "family": "joints between two conductors", "design": {"substrate": "TiSe", "film": "YPd3", "fit": 1}, "method": "One abrupt interface between two stoichiometric slabs in vacuum, at 0 K, with the film strained to the substrate. Indices are on the axes of each space group's standard setting. Each crystal was relaxed beforehand in r²SCAN+rVV10 in VASP. The learned potential PET-MAD ranked its faces and endings, and with D3 chose the arrangement, and but for magnetic metals and some other magnets set the film's thinning and inner displacements and each slab's far face, which DFT holds as they are. r²SCAN+rVV10 in our DFT code (PAW, 480 eV, dipole correction) relaxed up to 6 Å on each side of the interface, and the same atoms of each slab alone, for up to three pairs of endings. The values are those of the pair with the highest work of separation less the cost of its two cuts, which is the potential's less what the bare slabs gain in DFT.", "check_against_measurements": {"summary": "The works were compared with published values for 30 pairs. The 6 pairs of solid elements, whose values rest on estimated surface energies, were 0.27 J/m² off (root mean square), but the 24 of a metal on a carbide, nitride or boride, mostly measured as liquid drops and then raised by 28% (the median by which the solid metals' calculated surface energies exceed their liquids' measured surface tensions), were 1.3 J/m² too high on average, and their differences hardly beat predicting none (1.15 against 1.26 J/m²). The work functions of 41 faces, nearly all of elements, were 0.31 eV off, and 0.11 eV too low on average. Works between other compounds, and the distance, are unchecked. About a fifth of the library was added after this comparison: most of its magnets, ordered alloys and semimetals, every crystal of over 24 atoms, and those with Pr, Nd or a noble gas.", "properties": {"work of separation": {"bar": "missed, with an error in a change of 1.18 J/m², against a bar of 0.45 and 1.44 for predicting no change", "least_change_taken_as_resolved": "1.45 J/m²"}, "contact potential": {"bar": "missed, with an error in a change of 0.41 eV, against a bar of 0.30 and 0.82 for predicting no change", "least_change_taken_as_resolved": "0.45 eV"}}}, "warnings": ["Nothing tests how far the two crystals would react in time, or whether this interface could be grown. Other faces, endings or oxygen contents can give very different values."], "caution": "Some of these results are doubtful; see the notes after them.", "substrate": {"formula": "TiSe", "space_group": "P6_3/mmc", "lattice_lengths_A": [3.415, 3.415, 6.753], "face": "(10-10)", "cells_in_the_ending": 1, "outer_planes_before_relaxing": "Se, Ti₂ at 1.0 Å, Se at 2.0 Å, Se at 3.0 Å", "on_the_relaxed_bare_face": "each element's outermost atom lies at a depth of 0.0 Å for Se and 1.3 Å for Ti", "bare_work_function_eV": 3.95}, "film": {"formula": "YPd3", "space_group": "Pm-3m", "lattice_lengths_A": [4.083, 4.083, 4.083], "face": "(110)", "cells_in_the_ending": 1, "outer_planes_before_relaxing": "Pd₂, YPd at 1.4 Å, Pd₂ at 2.9 Å", "on_the_relaxed_bare_face": "each element's outermost atom lies at a depth of 0.0 Å for Pd and 1.3 Å for Y", "note": "The lattice lengths are the unstrained crystal's, and the bare levels the strained film's.", "bare_work_function_eV": 4.51}, "fit": "3 cells of YPd₃(110) on 3 of TiSe(10-10), with [1-11] along [0001], in 69.2 Å² and 96 atoms; the film is strained by +2.4% and −4.5% in the plane and +1.2% along its normal", "values": {"work_of_separation_J_per_m2": 1.97, "shortest_distance_across_A": 2.39, "contact_potential_eV": 0.56}, "standard_errors": {}, "definitions": {"work_of_separation_J_per_m2": "The energy to part the interface into two relaxed slabs, with the film still strained.", "shortest_distance_across_A": "The shortest distance between an atom of the substrate and one of the film.", "contact_potential_eV": "The film's work function less the substrate's, on the bare faces that join."}, "search": ["the learned potential PET-MAD, with D3's dispersion, relaxed 30 placings of 3 pairs of endings, and has a work of separation of 2.12 J/m² for this one", "TiSe ends, before relaxing and in one cell of its face, in Se, Ti₂ at 1.0 Å, Se at 2.0 Å, Se at 3.0 Å", "YPd₃ ends, before relaxing and in one cell of its face, in Pd₂, YPd at 1.4 Å, Pd₂ at 2.9 Å"], "other_endings": ["in the same DFT with YPd₃ ending in Pd, YPd at 1.4 Å, Pd₂ at 2.9 Å (the cut goes through a plane of Pd₂, and leaves it partly filled, with Pd), which ranks 0.12 J/m² behind: contact potential +0.05 eV and work of separation 1.92 J/m², with a bare work function of 4.01 eV for YPd₃ and Pd–Ti nearest across (its joined cell's furthest atom, of Pd, moved 2.76 Å; less sure, for a rearranged joined cell and a rearranged bare slab)", "in the same DFT with YPd₃ ending in YPd, Pd₂ at 1.4 Å, YPd at 2.9 Å, which ranks 0.60 J/m² behind: contact potential −0.66 eV and work of separation 1.38 J/m², with a bare work function of 3.30 eV for YPd₃ and Pd–Se nearest across (its joined cell's furthest atom, of Pd, moved 1.38 Å; less sure, for a rearranged joined cell)"], "bonding": "shortest distance across 2.39 Å (Pd–Se, the film's atom first); contacts within 1.17 times their covalent radii and 0.7 Å of both atoms' shortest: Pd–Se 10.1 per nm² at 2.39–2.94 Å, Pd–Ti 17.3 per nm² at 2.70–3.24 Å, Y–Se 1.4 per nm² at 3.17 Å", "structure": {"cell_A": [[0.0, 6.753, 0.0], [-10.244, 0.0, 0.0], [0.0, 0.0, 35.84]], "symbols": "Se Ti Ti Se Se Ti Ti Se Se Ti Ti Se Se Ti Ti Se Se Ti Ti Se Se Ti Ti Se Se Ti Ti Se Se Ti Ti Se Se Ti Ti Se Se Ti Ti Se Se Ti Ti Se Se Ti Ti Se Y Pd Pd Pd Y Pd Pd Pd Y Pd Pd Pd Y Pd Pd Pd Y Pd Pd Pd Y Pd Pd Pd Y Pd Pd Pd Y Pd Pd Pd Y Pd Pd Pd Y Pd Pd Pd Y Pd Pd Pd Y Pd Pd Pd", "substrate_atoms": 48, "positions_from_the_learned_potential_A": [[-6.83, 1.69, 6.72], [-5.12, 0.2, 8.0], [-5.12, 3.18, 8.0], [-3.42, 5.07, 8.59], [-5.13, 1.69, 9.91], [-3.42, 6.71, 10.7], [-3.42, 3.42, 10.71], [-5.12, 5.07, 11.71], [-6.82, 1.75, 12.73], [-5.14, 0.01, 13.61], [-5.09, 3.37, 13.84], [-3.39, 5.12, 14.68], [-5.09, 1.55, 15.71], [-7.12, 0.01, 16.72], [-6.51, 3.33, 16.72], [-5.16, 5.4, 17.45], [-3.42, 1.69, 6.72], [-1.71, 0.2, 8.0], [-1.71, 3.18, 8.0], [-0.0, 5.07, 8.59], [-1.71, 1.69, 9.91], [-0.0, 6.71, 10.7], [-0.0, 3.42, 10.71], [-1.71, 5.07, 11.71], [-3.43, 1.73, 12.7], [-1.75, 0.03, 13.58], [-1.68, 3.4, 13.71], [-0.01, 5.18, 14.65], [-1.72, 1.65, 15.58], [-3.22, 0.05, 16.72], [-3.48, 3.4, 16.6], [-1.65, 5.0, 17.62], [-0.0, 1.69, 6.72], [-8.54, 0.2, 8.0], [-8.54, 3.18, 8.0], [-6.83, 5.07, 8.59], [-8.54, 1.69, 9.91], [-6.83, 6.71, 10.7], [-6.83, 3.42, 10.71], [-8.54, 5.07, 11.71], [-10.24, 1.69, 12.7], [-8.48, 0.04, 13.73], [-8.6, 3.39, 13.69], [-6.84, 5.06, 14.7], [-8.56, 1.76, 15.71], [-10.21, 6.75, 16.74], [-0.18, 3.38, 16.39], [-8.54, 4.57, 17.55], [-9.33, 1.52, 29.12], [-7.63, 3.77, 29.06], [-10.19, 3.75, 27.76], [-8.48, 6.03, 27.77], [-7.63, 3.77, 26.24], [-9.34, 1.52, 26.3], [-8.49, 6.02, 24.8], [-10.19, 3.76, 24.8], [-9.32, 1.53, 23.35], [-7.62, 3.77, 23.31], [-10.2, 3.81, 21.92], [-8.5, 6.03, 21.88], [-7.68, 3.81, 20.34], [-9.38, 1.58, 20.51], [-8.5, 6.4, 19.07], [-0.16, 3.55, 19.1], [-2.51, 3.77, 29.12], [-0.8, 6.02, 29.06], [-3.36, 6.01, 27.76], [-1.65, 1.53, 27.77], [-0.8, 6.02, 26.24], [-2.51, 3.77, 26.3], [-1.66, 1.52, 24.8], [-3.36, 6.01, 24.8], [-2.51, 3.75, 23.35], [-0.79, 6.02, 23.36], [-3.33, 6.0, 21.97], [-1.63, 1.5, 21.92], [-0.81, 6.07, 20.41], [-2.51, 3.65, 20.5], [-1.82, 1.46, 18.6], [-3.43, 5.87, 19.23], [-5.92, 6.02, 29.12], [-4.22, 1.51, 29.06], [-6.78, 1.5, 27.76], [-5.07, 3.78, 27.77], [-4.22, 1.52, 26.24], [-5.92, 6.02, 26.3], [-5.07, 3.77, 24.8], [-6.77, 1.51, 24.8], [-5.93, 6.02, 23.31], [-4.23, 1.51, 23.35], [-6.79, 1.53, 21.82], [-5.09, 3.74, 21.89], [-4.18, 1.45, 20.44], [-5.96, 6.02, 20.4], [-5.02, 3.65, 19.1], [-6.72, 1.56, 18.89]], "relaxed_positions_A": [[-6.83, 1.69, 6.72], [-5.12, 0.2, 8.0], [-5.12, 3.18, 8.0], [-3.42, 5.07, 8.59], [-5.13, 1.69, 9.91], [-3.42, 6.71, 10.7], [-3.42, 3.42, 10.71], [-5.12, 5.07, 11.71], [-6.83, 1.71, 12.75], [-5.15, -0.01, 13.65], [-5.08, 3.35, 13.86], [-3.39, 5.09, 14.67], [-5.1, 1.56, 15.74], [-7.18, -0.04, 16.76], [-6.5, 3.33, 16.82], [-5.15, 5.44, 17.45], [-3.42, 1.69, 6.72], [-1.71, 0.2, 8.0], [-1.71, 3.18, 8.0], [-0.0, 5.07, 8.59], [-1.71, 1.69, 9.91], [-0.0, 6.71, 10.7], [-0.0, 3.42, 10.71], [-1.71, 5.07, 11.71], [-3.43, 1.69, 12.72], [-1.71, 0.01, 13.7], [-1.7, 3.36, 13.72], [-0.03, 5.06, 14.67], [-1.72, 1.67, 15.63], [-3.18, 0.0, 16.7], [-3.54, 3.42, 16.64], [-1.69, 4.97, 17.65], [-0.0, 1.69, 6.72], [-8.54, 0.2, 8.0], [-8.54, 3.18, 8.0], [-6.83, 5.07, 8.59], [-8.54, 1.69, 9.91], [-6.83, 6.71, 10.7], [-6.83, 3.42, 10.71], [-8.54, 5.07, 11.71], [-10.24, 1.67, 12.72], [-8.53, 0.02, 13.83], [-8.59, 3.37, 13.67], [-6.84, 5.04, 14.7], [-8.56, 1.76, 15.73], [-10.16, 6.67, 16.71], [-0.19, 3.35, 16.52], [-8.54, 4.61, 17.57], [-9.35, 1.56, 29.18], [-7.64, 3.81, 29.12], [-10.21, 3.8, 27.82], [-8.49, 6.07, 27.83], [-7.64, 3.81, 26.3], [-9.35, 1.56, 26.36], [-8.5, 6.07, 24.86], [-10.2, 3.81, 24.86], [-9.34, 1.57, 23.43], [-7.63, 3.81, 23.38], [-10.2, 3.85, 21.99], [-8.51, 6.07, 21.95], [-7.67, 3.83, 20.44], [-9.38, 1.61, 20.54], [-8.47, 6.41, 19.14], [-0.12, 3.62, 19.2], [-2.52, 3.81, 29.18], [-0.81, 6.06, 29.12], [-3.38, 6.05, 27.82], [-1.66, 1.57, 27.83], [-0.81, 6.06, 26.3], [-2.52, 3.81, 26.36], [-1.67, 1.56, 24.86], [-3.37, 6.06, 24.86], [-2.52, 3.8, 23.42], [-0.8, 6.07, 23.4], [-3.34, 6.04, 22.01], [-1.64, 1.56, 21.97], [-0.83, 6.13, 20.48], [-2.5, 3.72, 20.51], [-1.76, 1.51, 18.56], [-3.44, 6.0, 19.27], [-5.93, 6.06, 29.18], [-4.23, 1.56, 29.12], [-6.79, 1.55, 27.82], [-5.08, 3.82, 27.83], [-4.23, 1.56, 26.3], [-5.93, 6.06, 26.36], [-5.08, 3.81, 24.86], [-6.79, 1.55, 24.86], [-5.94, 6.06, 23.4], [-4.24, 1.56, 23.4], [-6.8, 1.56, 21.91], [-5.09, 3.8, 21.95], [-4.19, 1.53, 20.53], [-5.96, 6.07, 20.48], [-5.03, 3.73, 19.16], [-6.72, 1.61, 18.95]], "largest_force_eV_per_A": 0.045}, "notes_on_the_results": {"warnings": ["The calculated cell of TiSe differs in shape from its measured one by over 5%, so the fit and the strains may not be the real crystal's."]}, "run_times": ["structure search with the learned potential PET-MAD and D3 (96 atoms): 236 s on 16 vCPUs (AMD EPYC).", "r²SCAN+rVV10 relaxation of a slab in our DFT code, 7 runs (48 to 96 atoms): 50 to 379 s each on 16 vCPUs (AMD EPYC, Intel Xeon).", "r²SCAN+rVV10 single point of a slab in our DFT code, 7 runs (48 to 96 atoms): 48 to 469 s each on 16 vCPUs (AMD EPYC)."]}